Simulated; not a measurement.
{"material": "amorphous Si₀.₇Ba₀.₃O₁.₀₃N₀.₄₄ on monolayer MoSe₂", "family": "amorphous insulators on monolayer channels", "design": {"channel": "MoSe2", "host": "Si", "guest": "Ba", "share": 0.3, "nitrogen": 0.3}, "what": "one periodic stack of amorphous Si₀.₇Ba₀.₃O₁.₀₃N₀.₄₄ and monolayer MoSe₂, with two interfaces", "formula": "Ba16Mo12H8N24O58Se24Si37", "method": "A stack is periodic, with one perfect trigonal prismatic sheet of 12 formula units between the two faces of a film of the insulator. The film was melted and quenched alone by the learned potential PET-MAD, with every mass set to 25 u, and four hydrogens on each face, which extra anions balance (two H₂O in an oxide). Restraints kept it within 21 Å, the anions apart, and each hydrogen on an anion near its face. That potential, with D3's dispersion, laid the sheet on the film and set the stack's height. Then r²SCAN+rVV10 relaxed its atoms for up to about eight steps at Γ, and r²SCAN at one other k-point lined up the sheet and the film's middle by the potentials at their atoms. The insulator's edges are medians over 6 cells of the glass alone, which PET-MAD quenched and r²SCAN relaxed. They are from PBE0 with 1/ε∞ of exact exchange, in one snapshot of PET-MAD's zero-point and 300 K vibrations. The sheet is cut from the 2H crystal, as r²SCAN+rVV10 relaxes that. Its edges are the free sheet's in HSE06, each moved as spin–orbit coupling moves r²SCAN's. The code is our DFT code, but for the crystal, the spin–orbit shifts and the glass's ε∞, which are VASP's. VASP is version 6.6.1, in our patched build r9 for the channel, and its unpatched build for the permittivity. Stacks and cells of the glass are tested by their structures, with limits of our own, and those that fail are left out of the means. A stack fails if its film flew apart in the melt, if its film is polarised, if it holds a molecule of N₂, or if it partly crystallised. A cell of the glass fails for either of the last two reasons, and also counts as partly crystallised if neighbouring cations' bond-order vectors q₆ overlap by over 0.5 on average. One with a bond between two anions is also run in r²SCAN on 2×2×2 k-points, and fails unless it has a gap of at least 0.5 eV there. Any that fail several tests are counted under only one. The method's own check against measurements was made without these tests. A film counts as polarised if its ions' formal charges, such as −2 for O, add up to a dipole of over 15 e Å, or if its potential varies by over 1 eV with depth. That potential is r²SCAN's at the atoms, less the bulk glass's, averaged over each of six layers 3 Å deep, and without the part that the two surfaces share in the median of this design's films.", "check_against_measurements": {"summary": "This method failed its check, against 20 barriers for holes by photoemission on MoS₂ and WS₂ of one or more layers. A change of insulator was 1.31 eV off (root mean square), where 0.5 was allowed and predicting no change gives 1.28. The values were 1.0 eV off, and the worst, one each of TiO₂ and ZnO, 2.5 eV. Three changes of channel on silica were 0.95 eV off, against 0.57. Six conduction edges by internal photoemission were from 0.4 eV too low to 1.4 eV too high. These figures are from before hydrogen was tethered to the anions in the melt. The channel's gap, which the barrier for electrons subtracts, is unchecked, as are the density, the permittivity and the bonds.", "properties": {}}, "caveats": ["A stack has a gap if r²SCAN gives it over 0.3 eV at its one k-point. The others are averaged in, and the mean is unsound if they are the majority.", "By our own rule, a cell is partly crystallised if its cations' strongest Bragg peak is over half a perfect crystal's. Glassy ones have 0.15 to 0.4 of it, and some lie between.", "The hybrid's gaps of these glasses can miss those of real films by about 2 eV either way. Silica's is 9.9 eV against a measured 8.9 (Afanas'ev and Stesmans, 2000).", "The quick quench leaves defects in some films, such as molecules of water, or silicon with under four anions."], "caution": "Some of these results are doubtful; see the notes after them.", "this_stack": {"electron_barrier_ev": 2.684, "hole_barrier_ev": 1.03, "r2scan_gap_at_one_k_point_ev": 1.378}, "mean_of_all_stacks": {"electron_barrier_ev": 2.597, "hole_barrier_ev": 1.118, "percent_with_a_gap": 100.0}, "stacks_in_the_mean": "4 of 16", "partly_crystallised": false, "strongest_bragg_peak_of_the_cations": 0.136, "closest_pair_across_without_hydrogen": {"atoms": "Se–O", "angstrom": 2.72}, "hydrogens_on_no_anion": 0, "oxygens_with_two_or_more_hydrogens": 0, "silicons_with_under_four_anions": 0, "quench_ps": 14.7, "structure_from_learned_potential": {"lattice_angstrom": [[11.46, 0.0, 0.0], [-5.73, 9.924, 0.0], [0.0, 0.0, 27.913]], "sites_fractional": [["Mo", 0.1555, 0.659, 0.0645], ["Se", 0.8224, 0.3263, 0.0055], ["Se", 0.8221, 0.3266, 0.1233], ["Mo", 0.3212, 0.9923, 0.0649], ["Se", 0.9889, 0.6605, 0.0056], ["Se", 0.9895, 0.6595, 0.1238], ["Mo", 0.1556, 0.16, 0.0652], ["Se", 0.8225, 0.8271, 0.006], ["Se", 0.8227, 0.8278, 0.1247], ["Mo", 0.3218, 0.4922, 0.0656], ["Se", 0.9894, 0.1594, 0.006], ["Se", 0.9889, 0.1605, 0.1244], ["Mo", 0.4888, 0.8277, 0.065], ["Se", 0.1567, 0.4924, 0.0056], ["Se", 0.1548, 0.493, 0.1243], ["Mo", 0.4887, 0.327, 0.0657], ["Se", 0.1548, 0.9939, 0.0057], ["Se", 0.1555, 0.993, 0.1244], ["Mo", 0.6567, 0.6609, 0.0655], ["Se", 0.3226, 0.3265, 0.0064], ["Se", 0.3219, 0.3264, 0.1251], ["Mo", 0.8226, 0.994, 0.0652], ["Se", 0.4889, 0.6598, 0.007], ["Se", 0.4889, 0.661, 0.1243], ["Mo", 0.6552, 0.1598, 0.0645], ["Se", 0.3222, 0.8267, 0.0053], ["Se", 0.3207, 0.825, 0.1237], ["Mo", 0.8219, 0.4934, 0.0648], ["Se", 0.4875, 0.1604, 0.0061], ["Se", 0.4882, 0.1585, 0.1239], ["Mo", 0.9887, 0.8269, 0.0651], ["Se", 0.6545, 0.4934, 0.006], ["Se", 0.6556, 0.4934, 0.1242], ["Mo", 0.9892, 0.3261, 0.0647], ["Se", 0.6562, 0.9933, 0.0054], ["Se", 0.6559, 0.9944, 0.1237], ["N", 0.1105, 0.8344, 0.4021], ["N", 0.1158, 0.0545, 0.7294], ["O", 0.3427, 0.1048, 0.784], ["O", 0.5071, 0.3759, 0.7723], ["O", 0.0907, 0.8182, 0.6193], ["O", 0.492, 0.7273, 0.2432], ["O", 0.6678, 0.7009, 0.3007], ["Si", 0.4238, 0.5414, 0.3794], ["Ba", 0.8263, 0.9801, 0.3295], ["O", 0.7321, 0.2313, 0.3112], ["Si", 0.0399, 0.609, 0.31], ["N", 0.5694, 0.8361, 0.6765], ["Si", 0.0617, 0.1703, 0.8812], ["Si", 0.5351, 0.3953, 0.4919], ["Ba", 0.8572, 0.74, 0.4982], ["Si", 0.9534, 0.9181, 0.7299], ["O", 0.0357, 0.3724, 0.6213], ["O", 0.7012, 0.9053, 0.5279], ["O", 0.0554, 0.985, 0.3311], ["O", 0.3491, 0.5874, 0.6509], ["Si", 0.3397, 0.7287, 0.3297], ["N", 0.9984, 0.2247, 0.7653], ["Ba", 0.1964, 0.0455, 0.5695], ["O", 0.5202, 0.2828, 0.6206], ["O", 0.2249, 0.8871, 0.7317], ["O", 0.4327, 0.7806, 0.4963], ["Si", 0.3027, 0.2819, 0.419], ["O", 0.0073, 0.9725, 0.4469], ["Si", 0.0168, 0.7218, 0.6617], ["N", 0.6905, 0.341, 0.2339], ["O", 0.8686, 0.5849, 0.6547], ["N", 0.706, 0.6993, 0.65], ["Si", 0.8385, 0.0021, 0.5638], ["Si", 0.3267, 0.6322, 0.4725], ["O", 0.3551, 0.1138, 0.6855], ["Si", 0.7207, 0.8501, 0.6589], ["N", 0.1672, 0.6215, 0.4602], ["N", 0.8991, 0.167, 0.5531], ["O", 0.9334, 0.2434, 0.3625], ["Si", 0.1489, 0.98, 0.4381], ["Si", 0.6471, 0.3764, 0.7519], ["O", 0.6905, 0.0707, 0.3906], ["O", 0.9412, 0.7767, 0.7049], ["N", 0.5749, 0.0842, 0.6489], ["N", 0.8893, 0.2385, 0.2399], ["O", 0.2905, 0.755, 0.3816], ["Si", 0.5608, 0.5347, 0.7589], ["Ba", 0.2102, 0.6583, 0.5882], ["Si", 0.2675, 0.0489, 0.7352], ["O", 0.8152, 0.5434, 0.4338], ["Si", 0.0367, 0.3075, 0.5707], ["O", 0.5213, 0.6245, 0.8934], ["Si", 0.5074, 0.9211, 0.6406], ["O", 0.8375, 0.9321, 0.7006], ["O", 0.7763, 0.7644, 0.8603], ["O", 0.1105, 0.6675, 0.6867], ["N", 0.3394, 0.7153, 0.7343], ["N", 0.9097, 0.0216, 0.8808], ["Si", 0.7789, 0.638, 0.6839], ["Si", 0.5343, 0.8863, 0.256], ["N", 0.4061, 0.6235, 0.3298], ["N", 0.7393, 0.5181, 0.3352], ["Si", 0.8328, 0.4977, 0.3776], ["Ba", 0.4776, 0.0651, 0.4409], ["Ba", 0.8013, 0.5996, 0.2376], ["Si", 0.505, 0.626, 0.2812], ["Si", 0.5099, 0.1843, 0.6635], ["Si", 0.7114, 0.6431, 0.3491], ["Si", 0.1399, 0.6972, 0.4073], ["O", 0.393, 0.3292, 0.5269], ["N", 0.6316, 0.3206, 0.4919], ["Ba", 0.7225, 0.0943, 0.7487], ["Ba", 0.7998, 0.3739, 0.8757], ["O", 0.7358, 0.3468, 0.7878], ["Si", 0.0951, 0.3215, 0.8138], ["Si", 0.0275, 0.5193, 0.498], ["Si", 0.6421, 0.6174, 0.8622], ["O", 0.2307, 0.9777, 0.4849], ["O", 0.2605, 0.1217, 0.4079], ["O", 0.7681, 0.9616, 0.6169], ["Si", 0.2681, 0.359, 0.5119], ["O", 0.6131, 0.5462, 0.512], ["O", 0.9895, 0.6117, 0.5287], ["O", 0.4798, 0.5833, 0.7252], ["N", 0.3269, 0.375, 0.3688], ["Si", 0.7794, 0.2159, 0.3658], ["O", 0.1664, 0.194, 0.9216], ["Si", 0.7598, 0.3856, 0.4541], ["Ba", 0.391, 0.2351, 0.8602], ["N", 0.1987, 0.2886, 0.4606], ["Ba", 0.1364, 0.368, 0.3071], ["Ba", 0.5029, 0.2935, 0.3058], ["O", 0.5731, 0.0418, 0.5177], ["N", 0.7509, 0.3296, 0.3961], ["O", 0.9432, 0.9506, 0.5559], ["Si", 0.5537, 0.8989, 0.531], ["O", 0.324, 0.5266, 0.514], ["O", 0.194, 0.4761, 0.8024], ["N", 0.0102, 0.574, 0.3713], ["O", 0.6573, 0.4918, 0.8745], ["O", 0.4661, 0.9479, 0.2196], ["O", 0.0263, 0.7471, 0.3058], ["Si", 0.8137, 0.327, 0.2636], ["O", 0.0218, 0.2945, 0.8678], ["Ba", 0.7198, 0.263, 0.5732], ["O", 0.1981, 0.6493, 0.2994], ["O", 0.8541, 0.7712, 0.3675], ["Si", 0.4345, 0.6815, 0.6956], ["O", 0.6919, 0.9709, 0.2592], ["O", 0.6128, 0.275, 0.7076], ["N", 0.575, 0.1492, 0.8841], ["Si", 0.2651, 0.7873, 0.7057], ["Ba", 0.4971, 0.498, 0.6013], ["Ba", 0.1229, 0.4356, 0.7054], ["O", 0.5888, 0.6068, 0.3861], ["O", 0.6832, 0.9159, 0.8166], ["O", 0.3443, 0.8485, 0.6547], ["O", 0.8952, 0.3877, 0.4747], ["Ba", 0.4031, 0.7088, 0.8238], ["O", 0.4704, 0.4804, 0.2639], ["O", 0.4905, 0.8556, 0.5856], ["Si", 0.0196, 0.8423, 0.3508], ["N", 0.7022, 0.5457, 0.7326], ["O", 0.3871, 0.6046, 0.4255], ["O", 0.448, 0.8709, 0.3059], ["O", 0.179, 0.2998, 0.562], ["O", 0.0734, 0.4345, 0.5326], ["Ba", 0.9305, 0.1462, 0.4546], ["Si", 0.0568, 0.1135, 0.7779], ["N", 0.9277, 0.9444, 0.7882], ["O", 0.5705, 0.6086, 0.8092], ["N", 0.9419, 0.4839, 0.2748], ["Si", 0.8141, 0.9108, 0.8352], ["O", 0.4611, 0.3514, 0.4393], ["N", 0.1505, 0.2026, 0.8262], ["H", 0.9341, 0.2736, 0.2076], ["H", 0.5274, 0.0071, 0.1957], ["H", 0.8208, 0.1374, 0.2367], ["H", 0.6451, 0.279, 0.2055], ["H", 0.5631, 0.0962, 0.9149], ["H", 0.5697, 0.0841, 0.858], ["H", 0.5265, 0.6288, 0.9281], ["H", 0.8963, 0.9678, 0.9112]]}, "structure_after_r2scan": {"lattice_angstrom": [[11.46, 0.0, 0.0], [-5.73, 9.924, 0.0], [0.0, 0.0, 27.913]], "sites_fractional": [["Mo", 0.1221, 0.5787, 0.0638], ["Se", 0.7883, 0.2453, 0.0036], ["Se", 0.7876, 0.2456, 0.1228], ["Mo", 0.287, 0.9112, 0.0637], ["Se", 0.9553, 0.5789, 0.004], ["Se", 0.9543, 0.5786, 0.123], ["Mo", 0.122, 0.0791, 0.0636], ["Se", 0.7885, 0.7467, 0.0038], ["Se", 0.7884, 0.7463, 0.1229], ["Mo", 0.2865, 0.4105, 0.0637], ["Se", 0.9558, 0.0791, 0.0043], ["Se", 0.9551, 0.0798, 0.1234], ["Mo", 0.4547, 0.7467, 0.0639], ["Se", 0.1215, 0.412, 0.0038], ["Se", 0.1212, 0.4119, 0.1234], ["Mo", 0.4555, 0.2476, 0.064], ["Se", 0.1216, 0.913, 0.0038], ["Se", 0.121, 0.9117, 0.1233], ["Mo", 0.6223, 0.579, 0.0634], ["Se", 0.2889, 0.2453, 0.0042], ["Se", 0.2879, 0.2456, 0.1236], ["Mo", 0.7882, 0.9129, 0.0638], ["Se", 0.4537, 0.5781, 0.0054], ["Se", 0.4546, 0.5786, 0.123], ["Mo", 0.6217, 0.0788, 0.0633], ["Se", 0.288, 0.7454, 0.004], ["Se", 0.2879, 0.7453, 0.1236], ["Mo", 0.7874, 0.4119, 0.0634], ["Se", 0.4535, 0.0794, 0.0045], ["Se", 0.4545, 0.0803, 0.1222], ["Mo", 0.955, 0.7462, 0.0633], ["Se", 0.621, 0.4122, 0.0036], ["Se", 0.6227, 0.4139, 0.1234], ["Mo", 0.9552, 0.2459, 0.0634], ["Se", 0.6218, 0.9124, 0.0038], ["Se", 0.6223, 0.9127, 0.123], ["N", 0.1234, 0.8527, 0.4004], ["N", 0.1296, 0.0807, 0.7329], ["O", 0.3546, 0.1281, 0.7872], ["O", 0.5148, 0.3992, 0.7709], ["O", 0.1012, 0.8441, 0.6193], ["O", 0.5038, 0.7294, 0.2408], ["O", 0.6811, 0.7221, 0.302], ["Si", 0.4344, 0.5584, 0.38], ["Ba", 0.8345, 1.0, 0.3263], ["O", 0.7435, 0.2419, 0.313], ["Si", 0.0484, 0.6246, 0.3092], ["N", 0.5824, 0.8636, 0.6771], ["Si", 0.0429, 0.1975, 0.8831], ["Si", 0.5479, 0.416, 0.493], ["Ba", 0.8718, 0.7594, 0.4994], ["Si", 0.9664, 0.9459, 0.7307], ["O", 0.0464, 0.3965, 0.6212], ["O", 0.7122, 0.9287, 0.5283], ["O", 0.0633, 0.0014, 0.3294], ["O", 0.3624, 0.6157, 0.6499], ["Si", 0.3487, 0.7412, 0.3275], ["N", 0.0107, 0.2507, 0.7638], ["Ba", 0.2054, 0.0705, 0.5669], ["O", 0.5366, 0.3134, 0.6226], ["O", 0.2385, 0.9143, 0.7323], ["O", 0.4458, 0.8023, 0.4968], ["Si", 0.3137, 0.2977, 0.4206], ["O", 0.0205, 0.9883, 0.4471], ["Si", 0.0286, 0.7481, 0.6621], ["N", 0.7001, 0.3459, 0.2342], ["O", 0.8802, 0.6112, 0.6557], ["N", 0.7178, 0.7252, 0.6509], ["Si", 0.8499, 0.0256, 0.5638], ["Si", 0.34, 0.6535, 0.4727], ["O", 0.3731, 0.1452, 0.689], ["Si", 0.7333, 0.8762, 0.6594], ["N", 0.1804, 0.6415, 0.4594], ["N", 0.9118, 0.1907, 0.553], ["O", 0.9427, 0.2589, 0.366], ["Si", 0.1614, 0.9951, 0.4376], ["Si", 0.6589, 0.4034, 0.7529], ["O", 0.6988, 0.0858, 0.393], ["O", 0.9542, 0.8039, 0.7058], ["N", 0.5881, 0.1111, 0.6499], ["N", 0.9055, 0.2511, 0.2433], ["O", 0.3019, 0.7711, 0.3791], ["Si", 0.5693, 0.559, 0.7586], ["Ba", 0.2225, 0.6856, 0.5878], ["Si", 0.2815, 0.0758, 0.7376], ["O", 0.8295, 0.5638, 0.4341], ["Si", 0.0496, 0.3311, 0.5709], ["O", 0.5324, 0.6606, 0.894], ["Si", 0.5194, 0.9474, 0.6411], ["O", 0.8521, 0.9601, 0.7003], ["O", 0.7818, 0.7867, 0.8579], ["O", 0.1227, 0.6939, 0.6868], ["N", 0.3509, 0.7403, 0.7337], ["N", 0.897, 0.0442, 0.8797], ["Si", 0.7906, 0.6643, 0.6849], ["Si", 0.5406, 0.8869, 0.2511], ["N", 0.4156, 0.6359, 0.329], ["N", 0.7541, 0.5393, 0.336], ["Si", 0.8461, 0.5162, 0.3783], ["Ba", 0.4912, 0.0903, 0.4421], ["Ba", 0.7955, 0.6004, 0.2379], ["Si", 0.519, 0.6372, 0.2822], ["Si", 0.5257, 0.2135, 0.665], ["Si", 0.7249, 0.6635, 0.3501], ["Si", 0.1529, 0.7157, 0.4059], ["O", 0.4061, 0.351, 0.5281], ["N", 0.647, 0.3447, 0.4938], ["Ba", 0.7333, 0.1177, 0.7452], ["Ba", 0.7953, 0.387, 0.8787], ["O", 0.7431, 0.3749, 0.7912], ["Si", 0.0954, 0.3469, 0.8135], ["Si", 0.0409, 0.5398, 0.4974], ["Si", 0.646, 0.642, 0.8625], ["O", 0.2423, 0.9907, 0.4846], ["O", 0.2728, 0.1383, 0.4083], ["O", 0.7805, 0.9866, 0.617], ["Si", 0.2808, 0.3805, 0.5128], ["O", 0.6245, 0.5683, 0.5119], ["O", 0.0019, 0.6315, 0.5283], ["O", 0.4883, 0.6062, 0.7244], ["N", 0.3384, 0.3915, 0.3705], ["Si", 0.7883, 0.2308, 0.3684], ["O", 0.1293, 0.2341, 0.9301], ["Si", 0.7728, 0.4068, 0.4552], ["Ba", 0.3998, 0.2746, 0.8585], ["N", 0.2105, 0.3041, 0.4624], ["Ba", 0.1422, 0.3869, 0.3115], ["Ba", 0.5188, 0.3145, 0.3169], ["O", 0.5846, 0.0654, 0.5186], ["N", 0.759, 0.3471, 0.3968], ["O", 0.9533, 0.973, 0.555], ["Si", 0.5651, 0.9221, 0.5314], ["O", 0.338, 0.5479, 0.514], ["O", 0.2009, 0.5011, 0.8044], ["N", 0.0223, 0.5899, 0.3707], ["O", 0.6565, 0.5149, 0.8771], ["O", 0.4633, 0.9255, 0.2098], ["O", 0.0348, 0.7625, 0.3053], ["Si", 0.8236, 0.3369, 0.2652], ["O", 0.0037, 0.3176, 0.8638], ["Ba", 0.7343, 0.2854, 0.5741], ["O", 0.2061, 0.6622, 0.2976], ["O", 0.8662, 0.7921, 0.3683], ["Si", 0.4469, 0.7083, 0.6952], ["O", 0.697, 0.9831, 0.2544], ["O", 0.6326, 0.3029, 0.7088], ["N", 0.5578, 0.1693, 0.8829], ["Si", 0.2769, 0.8136, 0.7058], ["Ba", 0.509, 0.5244, 0.6013], ["Ba", 0.1395, 0.4614, 0.7047], ["O", 0.5992, 0.6218, 0.3862], ["O", 0.6828, 0.9313, 0.8122], ["O", 0.3562, 0.8757, 0.6548], ["O", 0.909, 0.4077, 0.4743], ["Ba", 0.4112, 0.7365, 0.8236], ["O", 0.498, 0.4946, 0.2669], ["O", 0.5023, 0.8812, 0.5862], ["Si", 0.0301, 0.8599, 0.35], ["N", 0.7135, 0.5723, 0.7338], ["O", 0.4004, 0.6257, 0.4254], ["O", 0.4579, 0.8787, 0.3013], ["O", 0.1919, 0.3228, 0.5633], ["O", 0.089, 0.4577, 0.5325], ["Ba", 0.9415, 0.1591, 0.4554], ["Si", 0.0651, 0.1393, 0.7803], ["N", 0.9352, 0.9704, 0.7888], ["O", 0.5713, 0.6264, 0.8097], ["N", 0.9475, 0.4966, 0.2753], ["Si", 0.8144, 0.9318, 0.8331], ["O", 0.4726, 0.3641, 0.4405], ["N", 0.1459, 0.2264, 0.8316], ["H", 0.9561, 0.2917, 0.2123], ["H", 0.5158, 0.0187, 0.2005], ["H", 0.8357, 0.1516, 0.2369], ["H", 0.6334, 0.264, 0.2152], ["H", 0.5523, 0.105, 0.9092], ["H", 0.5267, 0.1097, 0.8527], ["H", 0.5179, 0.6328, 0.9272], ["H", 0.8731, 0.9946, 0.9114]]}, "definitions": "The barrier for holes is the channel's valence edge less the insulator's, and that for electrons is the insulator's conduction edge less the channel's. By our own rule, the glass's valence edge passes over one filled level for every 20 anions, which in oxides usually puts it 0.2 to 0.7 eV under the highest, and with nitrogen can put it further. Its conduction edge passes over up to as many empty levels that are spread over fewer than ten atoms.", "notes_on_the_results": {"caveats": ["The barriers rest on the dipoles of the film's faces, which the potential and the assumed amount of hydrogen set, and the standard errors leave that out. The potential feels no long-range field, and nothing keeps a film unpolarised. So a stack's barriers are for the film's middle, between faces whose own can differ by up to 1 eV in the stacks that count. An insulator that is grown on a sheet may meet it quite differently, and its screening of the sheet's gap isn't included."]}, "run_times": ["r²SCAN and HSE06 on the channel in our DFT code, 2 runs (3 to 12 atoms): 10 to 58 s each on 16 vCPUs (AMD EPYC).", "melt, quench and vibrations of the glass with PET-MAD, 6 runs (114 atoms): 2,363 to 2,524 s each on 4 vCPUs (AMD EPYC).", "r²SCAN relaxation of the glass in our DFT code, 6 runs (114 atoms): 222 to 1,171 s each on 16 vCPUs (AMD EPYC, Intel Xeon).", "levels of the glass in our DFT code, once with HSE06 and twice with dielectric-dependent PBE0, 6 runs (114 atoms): 201 to 452 s each on 16 vCPUs (AMD EPYC).", "melt and quench of the film with PET-MAD, 16 runs (143 atoms): 2,017 to 3,082 s each on 4 vCPUs (AMD EPYC).", "relaxation of the sheet on the film with PET-MAD and D3, 16 runs (179 atoms): 481 to 896 s each on 4 vCPUs (AMD EPYC).", "r²SCAN+rVV10 relaxation of the stack in our DFT code, 16 runs (179 atoms): 82 to 290 s each on 16 vCPUs (AMD EPYC, Intel Xeon)."]}